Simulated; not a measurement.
{"formula": "RbBr2F11", "space_group": "I4/mcm", "property": "spin–orbit splittings at the band edges", "method": {"name": "r²SCAN with spin–orbit coupling", "program": "dft", "known_error": "In our tests on 11 semiconductors with no atom heavier than tellurium, r²SCAN's split-off energies were typically 5% under the measured ones (in Carrier and Wei, arXiv:cond-mat/0403409), while its gaps are usually too narrow, and its spin splittings have had only one test against measurement (Sakano et al., arXiv:1205.3005)."}, "notes": ["The bands, and so the gap, were made self-consistent with spin–orbit coupling, with no atom moved.", "The crystal has an inversion, which with time reversal keeps every level twofold, so no band's spins are split.", "Coordinates of k are in the reciprocal axes of the conventional cell.", "The remaining notes are on the crystal's structure and ground state.", "The gap of a halide in r²SCAN is typically 25 to 35% too narrow, by our tests."], "values": {"r²SCAN_gap_without_the_coupling_eV": 3.54, "r²SCAN_gap_with_the_coupling_eV": 3.5, "valence_top_at": "zone-boundary point k = (0, 0, 1)", "conduction_bottom_at": "zone-boundary point k = (0, 0, 1)", "valence_spin_splitting_meV": 0, "valence_spin_splitting_coefficient_α_eV_Å": 0, "conduction_spin_splitting_meV": 0, "conduction_spin_splitting_coefficient_α_eV_Å": 0}, "structure": {"cell": {"a": 9.663, "c": 11.548}, "sites": [["Rb", "4a", 0, 0, 0.25], ["Br", "8h", 0.1598, 0.6598, 0], ["F", "4d", 0, 0.5, 0], ["F", "8h", 0.2876, 0.7876, 0], ["F", "32m", 0.0735, 0.2363, 0.3875]], "relaxed_in": "r²SCAN", "starting_structure": "a calculated one from the Alexandria database"}, "ground_state": {"method": "r²SCAN", "program": "dft", "energy_above_hull_meV_per_atom": 14, "magnetic_order": "none"}, "notes_on_the_results": {"notes": ["Without the coupling, neither edge is a threefold level that lies clear of the other bands, so no split-off energy is given.", "The remaining notes are on the crystal's structure and ground state.", "The crystal's relaxation began in space group Ibam with 28 atoms in the primitive cell, and ended within 0.03 Å of the higher symmetry of space group I4/mcm."]}, "run_times": {"this_property": ["r²SCAN+SOC single point with band energies (28 atoms, 16 k-points, with a search for the band edges over many further k-points): 32 s on 16 vCPUs (Intel Xeon)."]}}